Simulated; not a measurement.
{"formula": "GaSnPo", "space_group": "R-3m", "property": "band gap", "method": {"name": "HSE06, without phonons or spin–orbit coupling, but for the values that name the coupling", "program": "dft", "known_error": "In our tests HSE06 closed several narrow gaps, of up to 0.3 eV, and an optical one of 0.75 eV. A zero can also be false where the real crystal has a lower symmetry."}, "notes": ["The calculation keeps the crystal's symmetry, so it could miss a gap that needs orbitals or charges to order, or atoms to pair.", "The change that spin–orbit coupling makes to the gap is from HSE06 made self-consistent with it.", "A gap that the coupling opens usually lies between inverted bands.", "The remaining notes are on the crystal's structure and ground state.", "Nearly all the compounds of Po from which the hull is built are copies of like elements' compounds, so a missing competing phase is likelier than usual."], "caution": "The crystal's structure or ground state is in some doubt; see the notes after the results.", "values": {"band_gap_eV": 0.0, "band_gap_with_spin_orbit_eV": 0.17}, "structure": {"cell": {"a": 4.385, "c": 36.361}, "sites": [["Ga", "6c", 0, 0, 0.247], ["Sn", "6c", 0, 0, 0.3188], ["Po", "6c", 0, 0, 0.1203]], "relaxed_in": "r²SCAN+rVV10", "starting_structure": "a guess, made by putting other elements into another crystal's structure, with its cell estimated from like compounds, by learned potentials and a fit to DFT's volumes"}, "ground_state": {"method": "r²SCAN+rVV10", "program": "dft", "energy_above_hull_meV_per_atom": 48, "band_gap_eV": 0.0, "band_gap_with_spin_orbit_eV": 0.0, "magnetic_order": "none"}, "notes_on_the_results": {"notes": ["The bands touch, cross or nearly do, so any gap is under 0.05 eV.", "The band edges aren't followed once the gap has closed, so how far the bands overlap or have crossed is unknown.", "The remaining notes are on the crystal's structure and ground state.", "The ground state's bands, in r²SCAN+rVV10, touch or overlap only slightly, and that functional can close a real gap."]}, "run_times": {"this_property": ["HSE06 single point with band energies, 3 runs (6 atoms, 100 k-points): from 46 s (bands at 6 k-points) to 82 s (bands at 18 k-points) on 16 vCPUs (Intel Xeon), summing to 3.4 min.", "HSE06+SOC single point with band energies, 2 runs (6 atoms, 100 k-points): 79 min (bands at 3 k-points) and 2.7 h (bands at 4 k-points) on 32 vCPUs (Intel Xeon).", "Together these used 129 vCPU-hours."]}}